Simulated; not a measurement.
{"formula": "Gd6FeCl10", "space_group": "P-1", "property": "magnetic ground state among collinear orders", "method": {"name": "r²SCAN+rVV10", "program": "dft", "known_error": "On insulators without a U in our tests, it told rightly whether a magnet has a net moment or is an antiferromagnet in 124 of 135, missed measured ordered moments by 0.4 μB on average, and gave an order to 9 of 22 that really have none. Its competing phases and elements may have used any of our builds. Put on one zero, their energies agreed within 0.13 meV per atom in nine of ten, but about one magnetic run in fifty ended in another state."}, "notes": ["The moments are spins alone, and a site's is that within a sphere whose radius is about 0.4 of its atom's shortest bond.", "A label such as Gd1 counts that element's sites, in the structure's order.", "Without a U, the gap in r²SCAN+rVV10 of a compound with moments on an open d shell can be several times too narrow.", "r²SCAN puts the magnetic metals Cr, Fe and Co too low in energy beside many of their compounds, so this crystal's energy above the hull may be too high."], "caution": "Some of these results are doubtful; see the notes after them.", "structure": {"cell": {"a": 7.101, "b": 8.722, "c": 8.688, "alpha": 110.16, "beta": 97.35, "gamma": 107.43}, "sites": [["Gd", "2i", 0.0206, 0.6939, 0.8977], ["Gd", "2i", 0.1285, 0.0477, 0.7542], ["Gd", "2i", 0.3866, 0.1567, 0.2036], ["Fe", "1a", 0, 0, 0], ["Cl", "2i", 0.0954, 0.3723, 0.8309], ["Cl", "2i", 0.1857, 0.7294, 0.6334], ["Cl", "2i", 0.2598, 0.0812, 0.4622], ["Cl", "2i", 0.3743, 0.4774, 0.287], ["Cl", "2i", 0.4479, 0.8245, 0.0782]], "relaxed_in": "r²SCAN+rVV10", "starting_structure": "a guess, made by putting other elements into another crystal's structure, and relaxing or resizing it with learned potentials"}, "values": {"magnetic_order": "antiferromagnetic", "kind_of_order_is_decided_in_this_method": true, "net_moment_μB_per_formula_unit": 0.0, "site_moments_μB": {"Gd1": [7.07, -7.07], "Gd2": [7.07, -7.07], "Gd3": [7.09, -7.09], "Fe": [1.2, -1.2]}, "list_of_orders": [{"order": "the ground state's order (spins opposed in all of the Fe–Fe pairs at 7.10 Å, all of the Gd2–Gd2 pairs at 4.25 Å, all of the Gd1–Gd1 pairs at 4.29 Å and all of the Fe–Gd2 pairs at 2.54 Å)", "energy_meV_per_magnetic_atom": -5.4}, {"order": "spins opposed in all of the Fe–Fe pairs at 7.10 Å, none of the Gd2–Gd2 pairs at 4.25 Å, all of the Gd1–Gd1 pairs at 4.29 Å and all of the Fe–Gd2 pairs at 2.54 Å", "energy_meV_per_magnetic_atom": -4.5}, {"order": "spins opposed in all of the Fe–Fe pairs at 7.10 Å, all of the Gd2–Gd2 pairs at 4.25 Å, none of the Gd1–Gd1 pairs at 4.29 Å and all of the Fe–Gd2 pairs at 2.54 Å", "energy_meV_per_magnetic_atom": -3.5}, {"order": "Fe opposed to Gd (spins opposed in none of the Fe–Fe pairs at 7.10 Å, none of the Gd2–Gd2 pairs at 4.25 Å, none of the Gd1–Gd1 pairs at 4.29 Å and all of the Fe–Gd2 pairs at 2.54 Å)", "energy_meV_per_magnetic_atom": 0}]}, "ground_state": {"method": "r²SCAN+rVV10", "program": "dft", "energy_above_hull_meV_per_atom": 3}, "notes_on_the_results": {"notes": ["By their coarse meshes of k-points, the list's energies can be several meV off.", "Fe spins are opposed in all of the Fe–Fe pairs at 7.10 Å and in all at 8.69 Å. Gd spins are parallel out to 3.83 Å, and opposed in all of the Gd2–Gd2 pairs at 4.25 Å and in all of the Gd1–Gd1 pairs at 4.29 Å.", "This is the lowest state found from 56 collinear starts. The list's distances and energies, per Gd or Fe atom, are from rougher runs with fewer k-points, on the structure relaxed from parallel spins. With the full k-points, and relaxed only where that promised a gain, this state lies 5.4 meV per Gd or Fe atom below the state that parallel spins led to. Relaxing this order promised next to no gain, so its structure is the one to which the parallel start relaxed. Some spins of a parallel start turned over by themselves, so there is no relaxed parallel state to compare with. The list leaves out further states, from −2.9 up."]}}